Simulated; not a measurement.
{"formula": "Ti2Cu", "space_group": "Cmcm", "property": "Bader charges", "method": {"name": "r²SCAN, with Bader's analysis of the density", "program": "our DFT code", "known_error": "In our tests on over 100 crystals, our DFT code's and VASP's mean charges of an element differed by 0.01 e in the median, and by about 0.3 e at most, in perchlorates, where our DFT code's match a calculation with all the electrons."}, "notes": ["Sites are numbered by element in the order of the structure's list, and are given only where an element's atoms differ by 0.05 e or more.", "A Bader charge is not an oxidation state: in a salt it's usually smaller, and in an alloy it also counts how the atoms share the space.", "Our own script averages the atoms' charges, and gives any maximum of the density on a bond between two like atoms of a non-metal or metalloid to those atoms.", "Electrons between the atoms, as in an electride, count as an atom's unless the density has a maximum there.", "The remaining notes are on the crystal's structure and ground state.", "r²SCAN can give a metal moments that are too large, or that the real one lacks, and can choose the wrong order."], "caution": "The crystal's structure or ground state is in some doubt; see the notes after the results.", "structure": {"cell": {"a": 2.825, "b": 14.569, "c": 4.423}, "sites": [["Ti", "4c", 0, 0.0981, 0.25], ["Ti", "4c", 0, 0.782, 0.25], ["Cu", "4c", 0, 0.4468, 0.25]], "relaxed_in": "r²SCAN", "starting_structure": "a calculated one from the Open Quantum Materials Database"}, "values": {"mean_charges_e": {"Ti": 0.56, "Cu": -1.12}, "charges_of_unlike_sites_e": {"Ti1": 0.97, "Ti2": 0.15}, "mean_basin_volumes_Å3": {"Ti": 14.1, "Cu": 17.2}}, "ground_state": {"method": "r²SCAN", "program": "our DFT code", "energy_above_hull_meV_per_atom": 65, "magnetic_order": "antiferromagnetic"}, "notes_on_the_results": {"notes": ["The remaining notes are on the crystal's structure and ground state.", "The crystal's relaxation moved far from the starting structure.", "The crystal lies 65 meV per atom above another structure of this formula, one from the Materials Project in space group I4/mmm."]}, "run_times": {"this_property": ["Our DFT code, r²SCAN single point with Bader charges (12 atoms, 480 k-points, spin-polarised): 81 s on 16 vCPUs (Intel Xeon)."]}}